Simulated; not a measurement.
{"material": "amorphous Ba₀.₇Si₀.₃O₀.₉₅N₀.₂₄ on GaN", "family": "amorphous insulators on GaN and silicon carbide", "design": {"channel": "GaN", "host": "Ba", "guest": "Si", "share": 0.3, "nitrogen": 0.2}, "what": "one cell of amorphous Ba₀.₇Si₀.₃O₀.₉₅N₀.₂₄", "formula": "Ba30N10O41Si13", "method": "Quenched from the melt with the learned potential PET-MAD, which also gave the vibrations, and relaxed with its cell in r²SCAN (our DFT code). The gap with vibrations is from one snapshot, so its difference from the gap at rest is noisy. A gap is at Γ. It passes over one filled level for every 20 anions, and up to as many empty ones that are spread over fewer than ten atoms. The optical permittivity is from r²SCAN in VASP.", "check_against_measurements": {"summary": "Barriers for holes were compared with 18 photoemission values from three groups, mostly of simple oxides on GaN. A change of insulator within one group's values was 0.63 eV off, against 1.03 eV for predicting no change, but among the metal oxides alone it was hardly better than predicting no change. Barriers for electrons failed the same check (1.6 eV off, no better than no change), and oxynitrides, the interface's own dipole and the other properties are unchecked.", "properties": {"barrier for holes": {"bar": "missed, with an error in a change of 0.63 eV, where 0.5 was allowed and predicting no change gives 1.03", "least_change_taken_as_resolved": "0.65 eV"}}, "failed": {"barrier for electrons": "an error in a change of 1.63 eV, against a bar of 0.50 and 1.60 for predicting no change"}}, "known_limit": "Against 12 measured cases on GaN and SiC, ten of this method's conduction edges were within about 0.8 eV, as often high as low. MgO's was about 3 eV too low, and that of an oxide of Al and Ti 1.5 eV too high. So a change in the barrier for electrons between insulators was no better than predicting none.", "caveats": ["By our own rule, a cell is partly crystallised if its cations' strongest Bragg peak is over half a perfect crystal's. Glassy ones have 0.15 to 0.4 of it, and some lie between.", "The hybrid's gaps of these glasses can miss those of real films by about 2 eV either way. Silica's is 9.9 eV against a measured 8.9 (Afanas'ev and Stesmans, 2000), and MgO's barriers on GaN are 2.3 eV for holes and 0.1 for electrons, against a measured 1.2 and 2.8 (Supardan and colleagues, 2019)."], "quench_ps": 13.8, "partly_crystallised": false, "gap_ev": {"r2scan": 2.147, "hse06": 2.875, "dielectric_dependent_pbe0": 3.876, "dielectric_dependent_pbe0_with_vibrations": 4.022}, "cations": {"Ba": {"anions_around": 5.533, "median_bond_angstrom": 2.745}, "Si": {"anions_around": 3.923, "median_bond_angstrom": 1.66}}, "largest_force_left_ev_angstrom": 0.144, "structure_from_learned_potential": {"lattice_angstrom": [[12.416, 0.0, 0.0], [0.0, 12.416, 0.0], [0.0, 0.0, 12.416]], "sites_fractional": [["Ba", 0.269, 0.0559, 0.6928], ["Si", 0.4869, 0.2154, 0.9249], ["Ba", 0.6265, 0.8551, 0.312], ["Ba", 0.978, 0.4466, 0.3777], ["Si", 0.7604, 0.3387, 0.5481], ["Ba", 0.2453, 0.7876, 0.5647], ["Ba", 0.554, 0.9037, 0.0431], ["Ba", 0.5495, 0.8371, 0.5916], ["O", 0.8913, 0.0075, 0.5673], ["Ba", 0.6251, 0.4014, 0.304], ["N", 0.5026, 0.8778, 0.8207], ["O", 0.4513, 0.4771, 0.3899], ["Ba", 0.2271, 0.4982, 0.5961], ["Si", 0.382, 0.4058, 0.7904], ["N", 0.6556, 0.2762, 0.4838], ["O", 0.7646, 0.9369, 0.0318], ["O", 0.8277, 0.4845, 0.2268], ["Ba", 0.0099, 0.8724, 0.7203], ["N", 0.921, 0.8216, 0.9145], ["Si", 0.821, 0.3917, 0.133], ["Ba", 0.8062, 0.1324, 0.7257], ["O", 0.2656, 0.4633, 0.8125], ["Ba", 0.027, 0.9146, 0.3882], ["O", 0.3466, 0.8402, 0.9746], ["O", 0.4799, 0.2469, 0.2664], ["Si", 0.7934, 0.9282, 0.5277], ["Si", 0.8762, 0.937, 0.9625], ["O", 0.5813, 0.6508, 0.7113], ["Ba", 0.5508, 0.2472, 0.6733], ["Ba", 0.6898, 0.4375, 0.9094], ["O", 0.4889, 0.2058, 0.0558], ["Ba", 0.4084, 0.6649, 0.3495], ["O", 0.4854, 0.4882, 0.8222], ["Ba", 0.5744, 0.5141, 0.5567], ["O", 0.3108, 0.4748, 0.1341], ["O", 0.4388, 0.8939, 0.4287], ["Ba", 0.9426, 0.6294, 0.1159], ["Ba", 0.3172, 0.3562, 0.3141], ["O", 0.8666, 0.2761, 0.1837], ["Ba", 0.5199, 0.1033, 0.4226], ["O", 0.6944, 0.364, 0.1021], ["O", 0.7785, 0.8319, 0.6171], ["O", 0.1075, 0.0413, 0.8194], ["O", 0.0103, 0.1197, 0.3519], ["N", 0.3915, 0.2905, 0.8651], ["O", 0.6574, 0.021, 0.8034], ["N", 0.7947, 0.4664, 0.5122], ["O", 0.9907, 0.2186, 0.7897], ["O", 0.1322, 0.5473, 0.0374], ["O", 0.0896, 0.3689, 0.5523], ["Ba", 0.7174, 0.1537, 0.0534], ["Ba", 0.1766, 0.6642, 0.8612], ["O", 0.8246, 0.8787, 0.409], ["O", 0.6052, 0.6916, 0.4414], ["Ba", 0.2105, 0.3494, 0.974], ["O", 0.1926, 0.7955, 0.3509], ["O", 0.2832, 0.8701, 0.7712], ["Si", 0.3814, 0.8201, 0.8458], ["Si", 0.1371, 0.6746, 0.3342], ["Si", 0.1886, 0.5198, 0.1524], ["O", 0.8705, 0.2578, 0.542], ["N", 0.0027, 0.6671, 0.3264], ["N", 0.5284, 0.0415, 0.2067], ["Ba", 0.8102, 0.1462, 0.3771], ["O", 0.1474, 0.9611, 0.5651], ["Si", 0.4461, 0.1514, 0.1769], ["O", 0.096, 0.1749, 0.9796], ["O", 0.4838, 0.7701, 0.1858], ["O", 0.3984, 0.3862, 0.6612], ["O", 0.6089, 0.2457, 0.8875], ["N", 0.3881, 0.6837, 0.8266], ["O", 0.1239, 0.4237, 0.2154], ["O", 0.8745, 0.4408, 0.0232], ["Ba", 0.9495, 0.4058, 0.69], ["Ba", 0.3358, 0.9233, 0.2565], ["O", 0.7395, 0.339, 0.6862], ["Si", 0.529, 0.0072, 0.7928], ["N", 0.9086, 0.0637, 0.9257], ["Ba", 0.7148, 0.7915, 0.8211], ["O", 0.5881, 0.6389, 0.9221], ["Ba", 0.8184, 0.6673, 0.4628], ["Ba", 0.2625, 0.0374, 0.981], ["Si", 0.5088, 0.6225, 0.8163], ["Ba", 0.0535, 0.1647, 0.5453], ["N", 0.3095, 0.129, 0.1709], ["O", 0.6812, 0.9942, 0.5042], ["O", 0.4815, 0.0475, 0.6759], ["O", 0.2019, 0.6007, 0.424], ["Ba", 0.4145, 0.6401, 0.0511], ["O", 0.1106, 0.6834, 0.6782], ["O", 0.1994, 0.6355, 0.2167], ["Si", 0.0243, 0.1261, 0.8793], ["Ba", 0.068, 0.2097, 0.1854], ["O", 0.4652, 0.0847, 0.8873]]}, "structure_after_r2scan": {"lattice_angstrom": [[12.641, -0.437, -0.589], [-0.437, 12.04, 0.038], [-0.589, 0.038, 12.034]], "sites_fractional": [["Ba", 0.2891, 0.1261, 0.7664], ["Si", 0.5352, 0.1977, 0.9177], ["Ba", 0.6539, 0.8199, 0.2399], ["Ba", 0.9676, 0.4303, 0.3894], ["Si", 0.7627, 0.3459, 0.5574], ["Ba", 0.2746, 0.925, 0.516], ["Ba", 0.4784, 0.8786, 0.9824], ["Ba", 0.5824, 0.8419, 0.5599], ["O", 0.9515, 0.9824, 0.5489], ["Ba", 0.5699, 0.3759, 0.3002], ["N", 0.3982, 0.921, 0.7236], ["O", 0.446, 0.4371, 0.4541], ["Ba", 0.1992, 0.5936, 0.6083], ["Si", 0.39, 0.402, 0.8142], ["N", 0.6573, 0.2897, 0.4719], ["O", 0.7828, 0.9069, 0.046], ["O", 0.8183, 0.5429, 0.2325], ["Ba", 0.0234, 0.8245, 0.7411], ["N", 0.9597, 0.8178, 0.9626], ["Si", 0.7751, 0.4409, 0.1475], ["Ba", 0.7644, 0.1317, 0.7308], ["O", 0.3207, 0.4454, 0.9093], ["Ba", 0.0058, 0.9551, 0.3364], ["O", 0.2721, 0.8388, 0.8909], ["O", 0.4541, 0.1972, 0.2436], ["Si", 0.8307, 0.9227, 0.5275], ["Si", 0.8969, 0.9269, 0.9942], ["O", 0.5742, 0.6793, 0.6985], ["Ba", 0.5129, 0.2941, 0.6223], ["Ba", 0.6829, 0.4252, 0.8844], ["O", 0.532, 0.1862, 0.053], ["Ba", 0.4065, 0.6189, 0.3492], ["O", 0.485, 0.5039, 0.7892], ["Ba", 0.6191, 0.542, 0.5532], ["O", 0.3188, 0.4758, 0.1745], ["O", 0.4404, 0.9032, 0.4226], ["Ba", 0.9689, 0.6366, 0.1203], ["Ba", 0.2553, 0.3271, 0.4709], ["O", 0.7912, 0.3192, 0.2088], ["Ba", 0.5408, 0.0886, 0.4152], ["O", 0.6498, 0.4516, 0.1021], ["O", 0.8161, 0.818, 0.6146], ["O", 0.0901, 0.0475, 0.8176], ["O", 0.9661, 0.1469, 0.281], ["N", 0.463, 0.2976, 0.8655], ["O", 0.619, 0.9406, 0.7883], ["N", 0.8166, 0.4771, 0.5352], ["O", 0.9713, 0.2225, 0.8113], ["O", 0.1144, 0.4851, 0.0776], ["O", 0.0912, 0.3947, 0.5609], ["Ba", 0.7357, 0.1186, 0.0853], ["Ba", 0.203, 0.6116, 0.9215], ["O", 0.8177, 0.8857, 0.3939], ["O", 0.6075, 0.6857, 0.4058], ["Ba", 0.3069, 0.2743, 0.0644], ["O", 0.1532, 0.8357, 0.2718], ["O", 0.2093, 0.8091, 0.6757], ["Si", 0.3148, 0.8145, 0.7668], ["Si", 0.1475, 0.7091, 0.3309], ["Si", 0.1946, 0.4951, 0.192], ["O", 0.8601, 0.2566, 0.5654], ["N", 0.0276, 0.66, 0.3617], ["N", 0.5742, 0.0162, 0.2001], ["Ba", 0.8023, 0.1574, 0.3785], ["O", 0.2362, 0.1316, 0.562], ["Si", 0.476, 0.1005, 0.1506], ["O", 0.1184, 0.1821, 0.9894], ["O", 0.4706, 0.7335, 0.1518], ["O", 0.3262, 0.3633, 0.6968], ["O", 0.6615, 0.2122, 0.8998], ["N", 0.3665, 0.6866, 0.7758], ["O", 0.1484, 0.4065, 0.281], ["O", 0.8462, 0.4494, 0.039], ["Ba", 0.9619, 0.4331, 0.715], ["Ba", 0.3554, 0.8712, 0.2346], ["O", 0.7211, 0.3456, 0.6895], ["Si", 0.5106, 0.0016, 0.7492], ["N", 0.9267, 0.0609, 0.9646], ["Ba", 0.7298, 0.781, 0.8331], ["O", 0.5614, 0.6812, 0.9087], ["Ba", 0.8378, 0.6638, 0.4263], ["Ba", 0.1698, 0.9577, 0.0179], ["Si", 0.4903, 0.6451, 0.7901], ["Ba", 0.043, 0.1736, 0.6137], ["N", 0.3582, 0.042, 0.0893], ["O", 0.7368, 0.0079, 0.5389], ["O", 0.5317, 0.0855, 0.6471], ["O", 0.2482, 0.7098, 0.4288], ["Ba", 0.4784, 0.554, 0.0558], ["O", 0.0689, 0.6134, 0.7613], ["O", 0.1953, 0.6298, 0.2286], ["Si", 0.0257, 0.1303, 0.8933], ["Ba", 0.997, 0.2865, 0.1221], ["O", 0.4886, 0.0766, 0.862]]}, "run_times": ["r²SCAN and HSE06 on the channel's crystal in our DFT code (4 atoms): 11 s on 16 vCPUs (Intel Xeon).", "melt, quench and vibrations of the glass with PET-MAD, 6 runs (94 atoms): 1,918 to 2,191 s each on 4 vCPUs (AMD EPYC).", "r²SCAN relaxation of the glass in our DFT code, 6 runs (94 atoms): 501 to 1,686 s each on 16 vCPUs (AMD EPYC, Intel Xeon).", "levels of the glass in our DFT code, once with HSE06 and twice with dielectric-dependent PBE0, 6 runs (94 atoms): 224 to 385 s each on 16 vCPUs (AMD EPYC, Intel Xeon).", "melt and quench of the insulator on the channel with PET-MAD, 10 runs (285 atoms): 849 to 1,461 s each on 16 vCPUs (AMD EPYC, Intel Xeon).", "r²SCAN relaxation of the stack in our DFT code, 10 runs (375 atoms): 665 to 3,105 s each on 16 vCPUs (AMD EPYC, Intel Xeon)."]}